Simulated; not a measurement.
{"formula": "ZnTe", "space_group": "F-43m", "property": "Bader charges", "method": {"name": "r²SCAN+rVV10, with Bader's analysis of the density", "program": "our DFT code", "known_error": "In our tests on over 100 crystals, our DFT code's and VASP's mean charges of an element differed by 0.01 e in the median, and by about 0.3 e at most, in perchlorates, where our DFT code's match a calculation with all the electrons."}, "notes": ["A Bader charge is not an oxidation state: in a salt it's usually smaller, and in an alloy it also counts how the atoms share the space.", "Our own script averages the atoms' charges, and gives any maximum of the density on a bond between two like atoms of a non-metal or metalloid to those atoms.", "The values leave out spin–orbit coupling.", "The remaining notes are on the crystal's structure and ground state.", "The gap in r²SCAN+rVV10 is typically 20 to 30% too narrow, by our tests.", "With spin–orbit coupling a gap in r²SCAN+rVV10 is usually too narrow, so it needn't be nearer the real one than the gap without."], "structure": {"cell": {"a": 6.082}, "sites": [["Zn", "4a", 0, 0, 0], ["Te", "4c", 0.25, 0.25, 0.25]], "relaxed_in": "r²SCAN+rVV10", "starting_structure": "a measured one from the Crystallography Open Database"}, "values": {"mean_charges_e": {"Zn": 0.59, "Te": -0.59}, "mean_basin_volumes_Å3": {"Zn": 16.8, "Te": 39.4}}, "ground_state": {"method": "r²SCAN+rVV10", "program": "our DFT code", "energy_above_hull_meV_per_atom": 0, "magnetic_order": "none"}, "run_times": {"this_property": ["Our DFT code, r²SCAN+rVV10 single point with Bader charges (2 atoms, 9×9×9 k-mesh): 3 s on 4 vCPUs (AMD EPYC)."]}}